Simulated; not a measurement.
{"material": "AlP₀.₆₈₇₅Sb₀.₃₁₂₅/Ge on GaAs(110)", "family": "junctions between semiconductors of different families", "design": {"substrate": "GaAs", "face": "110", "first": "AlP0.6875Sb0.3125", "second": "Ge"}, "junction": "AlP₀.₆₈₇₅Sb₀.₃₁₂₅/Ge on GaAs(110)", "substrate": "GaAs", "face": "110", "method": "VASP. Each layer is strained to the substrate's lattice and relaxed in r²SCAN+rVV10. Its band edges are HSE06's, plus the shift that spin–orbit coupling gives the valence edge in r²SCAN. A superlattice of the two, relaxed in r²SCAN, lines them up. An alloy's conduction edge is the centre of its lowest unfolded valley. Its valence edge comes from the centre of its cell's three top levels, split again by the standard three-band formula, with its parents' calculated splitting under this strain and the cell's own strength of spin–orbit coupling.", "check_against_measurements": {"summary": "Against 14 measured junctions between families, the barrier for holes missed by 0.38 eV on average and by up to 0.75. Ten have germanium or its tin alloy as one side, six of them from one laboratory, and all ten steps came out too large in size. Only two join a III–V to a II–VI, and both came out about 0.2 eV too small. The other two, with silicon and copper chloride, came out 0.6 eV too small, and silicon-rich layers were left out of these rules after that was seen. Ten were measured on (001), where the offset depends on the interface's make-up, and all were calculated on (110). Barriers for electrons missed by 0.34 on average, their changes were no better than predicting none, and the gaps weren't scored.", "properties": {"barrier for holes": {"bar": "missed, with values 0.38 eV off on average against a bar of 0.34, though its error in a change is 0.17 where predicting no change has 0.49", "least_change_taken_as_resolved": "0.65 eV"}}, "failed": {"barrier for electrons": "an error in a change of 0.34 eV, against a bar of 0.17 and 0.33 for predicting no change"}}, "limits": "The atoms are at rest and the interfaces abrupt. Each layer is taken as coherent and uniform, whether or not it could be grown so. This method's gaps are mostly too small, by up to about 0.3 eV in cubic III–V compounds, 0.5 in cubic II–VI ones and 0.9 in ZnO, so it can close a narrow gap that is really open. Real interfaces between families mix and dope each other, which is left out. Against the centre of the top levels in cells of 256 atoms, in r²SCAN without spin–orbit coupling, an alloy's valence edge was mostly within 0.04 eV, but up to 0.12 too low in alloys of very unlike anions, whose highest, partly localised level lay up to 0.18 above it. The small cell also mixes the valleys, so the conduction edge can lie 0.3 eV above the cell's lowest level, and is then uncertain by about 0.1.", "definition": "A barrier is the step in energy that a carrier meets in passing from the first layer into the second, as the mean of the superlattice's two interfaces. For electrons it is the second layer's conduction edge less the first's, and for holes the first layer's valence edge less the second's.", "barriers_eV": {"HSE06": {"electrons": 0.175, "holes": -0.878}, "HSE06 with spin–orbit coupling": {"electrons": 0.175, "holes": -0.871}}, "alignment_as_calculated": "of type II, with electrons in the first layer and holes in the second, whose edges lie 0.54 eV apart (within the method's error of touching), though its smaller barrier is near enough to zero for the method's error to change the type", "first_layer": {"material": "AlP0.6875Sb0.3125", "cell": "one special quasirandom structure of 32 atoms", "unstrained_a_by_Vegards_law_A": 5.683, "mean_strain_in_plane_percent": -0.56, "strain_along_growth_axis_percent": 0.23, "mean_tensile_stress_in_plane_GPa": -0.7, "mean_bond_lengths_A": {"Al–P": 2.393, "Al–Sb": 2.6}, "band_gap_eV": {"HSE06": 1.509, "HSE06 with spin–orbit coupling": 1.407}, "HSE06_valleys_above_conduction_edge_eV": {"X": [0.05, 0.05, 0.0], "Δ": [0.18, 0.18, 0.11], "L": [1.01, 1.0, 0.87, 0.92], "Γ": [1.35]}, "splitting_of_top_two_valence_bands_from_its_parents_under_this_strain_eV": 0.047, "small_cells_own_highest_level_above_the_valence_edge_eV": 0.119, "structure_before_relaxing": {"cell_A": [[7.992, 0.0, 0.0], [0.0, 11.302, 0.0], [0.0, 0.0, 8.064]], "symbols": ["Al", "P", "Al", "P", "Al", "Sb", "Al", "P", "Al", "P", "Al", "P", "Al", "P", "Al", "Sb", "Al", "P", "Al", "P", "Al", "P", "Al", "P", "Al", "P", "Al", "Sb", "Al", "Sb", "Al", "Sb"], "positions_A": [[0.0, 0.0, 1.008], [0.0, 1.413, 3.024], [1.998, 2.826, 3.024], [1.998, 4.238, 1.008], [0.0, 0.0, 5.04], [0.0, 1.413, 7.056], [1.998, 2.826, 7.056], [1.998, 4.238, 5.04], [0.0, 5.651, 1.008], [0.0, 7.064, 3.024], [1.998, 8.476, 3.024], [1.998, 9.889, 1.008], [0.0, 5.651, 5.04], [0.0, 7.064, 7.056], [1.998, 8.476, 7.056], [1.998, 9.889, 5.04], [3.996, 0.0, 1.008], [3.996, 1.413, 3.024], [5.994, 2.826, 3.024], [5.994, 4.238, 1.008], [3.996, 0.0, 5.04], [3.996, 1.413, 7.056], [5.994, 2.826, 7.056], [5.994, 4.238, 5.04], [3.996, 5.651, 1.008], [3.996, 7.064, 3.024], [5.994, 8.476, 3.024], [5.994, 9.889, 1.008], [3.996, 5.651, 5.04], [3.996, 7.064, 7.056], [5.994, 8.476, 7.056], [5.994, 9.889, 5.04]]}, "structure_after_relaxing": {"cell_A": [[7.992, 0.0, 0.0], [0.0, 11.302, 0.0], [0.0, 0.0, 8.055]], "symbols": ["Al", "P", "Al", "P", "Al", "Sb", "Al", "P", "Al", "P", "Al", "P", "Al", "P", "Al", "Sb", "Al", "P", "Al", "P", "Al", "P", "Al", "P", "Al", "P", "Al", "Sb", "Al", "Sb", "Al", "Sb"], "positions_A": [[0.141, 0.028, 1.182], [0.021, 1.563, 2.969], [1.993, 2.88, 3.014], [1.995, 4.233, 1.048], [-0.001, 0.174, 4.839], [0.009, 1.501, 7.073], [2.114, 3.013, 7.048], [1.997, 4.23, 4.987], [0.004, 5.575, 1.021], [0.028, 6.932, 3.001], [2.011, 8.323, 2.903], [2.009, 9.885, 1.08], [0.026, 5.601, 5.022], [0.052, 6.917, 7.074], [1.852, 8.486, 7.208], [2.005, 9.88, 5.004], [3.863, 0.132, 1.016], [3.973, 1.531, 2.997], [5.998, 2.854, 2.995], [5.995, 4.237, 1.049], [3.982, 0.27, 5.042], [3.966, 1.543, 7.083], [5.86, 2.985, 7.068], [5.995, 4.234, 4.989], [3.993, 5.499, 1.148], [3.961, 6.934, 2.994], [5.975, 8.181, 3.01], [5.985, 9.887, 1.058], [3.976, 5.526, 4.879], [3.975, 6.966, 7.059], [6.174, 8.345, 7.048], [5.974, 9.885, 4.976]]}}, "second_layer": {"material": "Ge", "cell": "four atoms", "unstrained_a_by_Vegards_law_A": 5.65, "mean_strain_in_plane_percent": 0.02, "strain_along_growth_axis_percent": 0.04, "mean_tensile_stress_in_plane_GPa": -0.0, "mean_bond_lengths_A": {"Ge–Ge": 2.447}, "band_gap_eV": {"HSE06": 0.806, "HSE06 with spin–orbit coupling": 0.711}, "HSE06_valleys_above_conduction_edge_eV": {"L": [0.0, 0.0, -0.0, -0.0], "Γ": [0.08], "Δ": [0.24, 0.24, 0.24], "X": [0.44, 0.44, 0.44]}, "r2SCAN_splitting_of_top_two_valence_bands_eV": 0.002, "structure_before_relaxing": {"cell_A": [[3.996, 0.0, 0.0], [0.0, 5.651, 0.0], [0.0, 0.0, 3.995]], "symbols": ["Ge", "Ge", "Ge", "Ge"], "positions_A": [[0.0, 0.0, 0.999], [0.0, 1.413, 2.996], [1.998, 2.826, 2.996], [1.998, 4.238, 0.999]]}, "structure_after_relaxing": {"cell_A": [[3.996, 0.0, 0.0], [0.0, 5.651, 0.0], [0.0, 0.0, 3.997]], "symbols": ["Ge", "Ge", "Ge", "Ge"], "positions_A": [[0.0, 0.0, 0.999], [-0.0, 1.413, 2.998], [1.998, 2.826, 2.998], [1.998, 4.238, 0.999]]}}, "superlattice_before_relaxing": {"cell_A": [[7.992, 0.0, 0.0], [0.0, 11.302, 0.0], [0.0, 0.0, 32.098]], "symbols": ["Al", "P", "Al", "P", "Al", "Sb", "Al", "P", "Al", "P", "Al", "P", "Al", "P", "Al", "Sb", "Al", "P", "Al", "P", "Al", "P", "Al", "P", "Al", "P", "Al", "Sb", "Al", "Sb", "Al", "Sb", "Al", "P", "Al", "P", "Al", "Sb", "Al", "P", "Al", "P", "Al", "P", "Al", "P", "Al", "Sb", "Al", "P", "Al", "P", "Al", "P", "Al", "P", "Al", "P", "Al", "Sb", "Al", "Sb", "Al", "Sb", "Ge", "Ge", "Ge", "Ge", "Ge", "Ge", "Ge", "Ge", "Ge", "Ge", "Ge", "Ge", "Ge", "Ge", "Ge", "Ge", "Ge", "Ge", "Ge", "Ge", "Ge", "Ge", "Ge", "Ge", "Ge", "Ge", "Ge", "Ge", "Ge", "Ge", "Ge", "Ge", "Ge", "Ge", "Ge", "Ge", "Ge", "Ge", "Ge", "Ge", "Ge", "Ge", "Ge", "Ge", "Ge", "Ge", "Ge", "Ge", "Ge", "Ge", "Ge", "Ge", "Ge", "Ge", "Ge", "Ge", "Ge", "Ge", "Ge", "Ge", "Ge", "Ge", "Ge", "Ge"], "positions_A": [[0.141, 0.028, 1.182], [0.021, 1.563, 2.969], [1.993, 2.88, 3.014], [1.995, 4.233, 1.048], [7.99, 0.174, 4.839], [0.009, 1.501, 7.073], [2.114, 3.013, 7.048], [1.997, 4.23, 4.987], [0.004, 5.575, 1.021], [0.028, 6.932, 3.001], [2.011, 8.323, 2.903], [2.009, 9.885, 1.08], [0.026, 5.601, 5.022], [0.052, 6.917, 7.074], [1.852, 8.486, 7.208], [2.005, 9.88, 5.004], [3.863, 0.132, 1.016], [3.973, 1.531, 2.997], [5.998, 2.854, 2.995], [5.995, 4.237, 1.049], [3.982, 0.27, 5.042], [3.966, 1.543, 7.083], [5.86, 2.985, 7.068], [5.995, 4.234, 4.989], [3.993, 5.499, 1.148], [3.961, 6.934, 2.994], [5.975, 8.181, 3.01], [5.985, 9.887, 1.058], [3.976, 5.526, 4.879], [3.975, 6.966, 7.059], [6.174, 8.345, 7.048], [5.974, 9.885, 4.976], [0.141, 0.028, 9.237], [0.021, 1.563, 11.024], [1.993, 2.88, 11.07], [1.995, 4.233, 9.103], [7.99, 0.174, 12.894], [0.009, 1.501, 15.128], [2.114, 3.013, 15.103], [1.997, 4.23, 13.043], [0.004, 5.575, 9.076], [0.028, 6.932, 11.056], [2.011, 8.323, 10.958], [2.009, 9.885, 9.135], [0.026, 5.601, 13.077], [0.052, 6.917, 15.129], [1.852, 8.486, 15.263], [2.005, 9.88, 13.059], [3.863, 0.132, 9.072], [3.973, 1.531, 11.052], [5.998, 2.854, 11.05], [5.995, 4.237, 9.105], [3.982, 0.27, 13.097], [3.966, 1.543, 15.138], [5.86, 2.985, 15.124], [5.995, 4.234, 13.045], [3.993, 5.499, 9.203], [3.961, 6.934, 11.049], [5.975, 8.181, 11.066], [5.985, 9.887, 9.113], [3.976, 5.526, 12.934], [3.975, 6.966, 15.114], [6.174, 8.345, 15.103], [5.974, 9.885, 13.031], [0.0, 0.0, 17.11], [0.0, 1.413, 19.108], [1.998, 2.826, 19.108], [1.998, 4.238, 17.11], [0.0, 0.0, 21.107], [0.0, 1.413, 23.105], [1.998, 2.826, 23.105], [1.998, 4.238, 21.107], [0.0, 0.0, 25.103], [0.0, 1.413, 27.102], [1.998, 2.826, 27.102], [1.998, 4.238, 25.103], [0.0, 0.0, 29.1], [0.0, 1.413, 31.099], [1.998, 2.826, 31.099], [1.998, 4.238, 29.1], [0.0, 5.651, 17.11], [0.0, 7.064, 19.108], [1.998, 8.477, 19.108], [1.998, 9.889, 17.11], [0.0, 5.651, 21.107], [0.0, 7.064, 23.105], [1.998, 8.477, 23.105], [1.998, 9.889, 21.107], [0.0, 5.651, 25.103], [0.0, 7.064, 27.102], [1.998, 8.477, 27.102], [1.998, 9.889, 25.103], [0.0, 5.651, 29.1], [0.0, 7.064, 31.099], [1.998, 8.477, 31.099], [1.998, 9.889, 29.1], [3.996, 0.0, 17.11], [3.996, 1.413, 19.108], [5.994, 2.826, 19.108], [5.994, 4.238, 17.11], [3.996, 0.0, 21.107], [3.996, 1.413, 23.105], [5.994, 2.826, 23.105], [5.994, 4.238, 21.107], [3.996, 0.0, 25.103], [3.996, 1.413, 27.102], [5.994, 2.826, 27.102], [5.994, 4.238, 25.103], [3.996, 0.0, 29.1], [3.996, 1.413, 31.099], [5.994, 2.826, 31.099], [5.994, 4.238, 29.1], [3.996, 5.651, 17.11], [3.996, 7.064, 19.108], [5.994, 8.477, 19.108], [5.994, 9.889, 17.11], [3.996, 5.651, 21.107], [3.996, 7.064, 23.105], [5.994, 8.477, 23.105], [5.994, 9.889, 21.107], [3.996, 5.651, 25.103], [3.996, 7.064, 27.102], [5.994, 8.477, 27.102], [5.994, 9.889, 25.103], [3.996, 5.651, 29.1], [3.996, 7.064, 31.099], [5.994, 8.477, 31.099], [5.994, 9.889, 29.1]]}, "superlattice_after_relaxing": {"cell_A": [[7.992, 0.0, 0.0], [0.0, 11.302, 0.0], [0.0, 0.0, 32.098]], "symbols": ["Al", "P", "Al", "P", "Al", "Sb", "Al", "P", "Al", "P", "Al", "P", "Al", "P", "Al", "Sb", "Al", "P", "Al", "P", "Al", "P", "Al", "P", "Al", "P", "Al", "Sb", "Al", "Sb", "Al", "Sb", "Al", "P", "Al", "P", "Al", "Sb", "Al", "P", "Al", "P", "Al", "P", "Al", "P", "Al", "Sb", "Al", "P", "Al", "P", "Al", "P", "Al", "P", "Al", "P", "Al", "Sb", "Al", "Sb", "Al", "Sb", "Ge", "Ge", "Ge", "Ge", "Ge", "Ge", "Ge", "Ge", "Ge", "Ge", "Ge", "Ge", "Ge", "Ge", "Ge", "Ge", "Ge", "Ge", "Ge", "Ge", "Ge", "Ge", "Ge", "Ge", "Ge", "Ge", "Ge", "Ge", "Ge", "Ge", "Ge", "Ge", "Ge", "Ge", "Ge", "Ge", "Ge", "Ge", "Ge", "Ge", "Ge", "Ge", "Ge", "Ge", "Ge", "Ge", "Ge", "Ge", "Ge", "Ge", "Ge", "Ge", "Ge", "Ge", "Ge", "Ge", "Ge", "Ge", "Ge", "Ge", "Ge", "Ge", "Ge", "Ge"], "positions_A": [[0.156, 0.005, 1.068], [0.023, 1.494, 2.913], [1.999, 2.812, 3.0], [2.0, 4.182, 1.025], [7.995, 0.098, 4.781], [0.008, 1.408, 7.031], [2.113, 2.923, 7.021], [1.996, 4.153, 4.974], [0.0, 5.521, 1.061], [0.029, 6.832, 3.052], [2.004, 8.211, 2.868], [2.002, 9.792, 1.069], [0.025, 5.514, 5.045], [0.051, 6.848, 7.067], [1.851, 8.41, 7.156], [2.008, 9.801, 4.948], [3.847, 0.017, 1.154], [3.975, 1.468, 3.064], [5.994, 2.783, 2.992], [5.992, 4.178, 1.046], [3.983, 0.188, 5.067], [3.967, 1.46, 7.086], [5.862, 2.896, 7.037], [5.996, 4.157, 4.978], [3.996, 5.511, 0.984], [3.962, 6.827, 2.937], [5.982, 8.069, 2.969], [5.995, 9.82, 1.046], [3.977, 5.443, 4.845], [3.979, 6.897, 7.02], [6.177, 8.277, 7.012], [5.976, 9.808, 4.92], [0.141, -0.055, 9.204], [0.025, 1.479, 10.995], [1.995, 2.803, 11.018], [1.995, 4.159, 9.061], [7.989, 0.077, 12.862], [-0.004, 1.459, 15.083], [2.149, 2.923, 15.032], [1.996, 4.151, 12.986], [0.003, 5.497, 9.05], [0.031, 6.852, 11.021], [2.012, 8.239, 10.896], [2.008, 9.803, 9.08], [0.012, 5.515, 13.028], [0.002, 6.891, 15.047], [1.827, 8.39, 15.183], [2.008, 9.791, 12.984], [3.862, 0.043, 9.048], [3.972, 1.452, 11.004], [5.998, 2.765, 10.977], [5.996, 4.16, 9.053], [3.99, 0.163, 13.021], [4.0, 1.445, 15.033], [5.843, 2.938, 15.007], [5.995, 4.154, 12.939], [3.996, 5.424, 9.165], [3.96, 6.852, 11.024], [5.978, 8.095, 11.055], [5.985, 9.802, 9.097], [3.983, 5.443, 12.915], [4.002, 6.953, 15.085], [6.173, 8.39, 15.221], [5.979, 9.788, 13.036], [-0.002, 0.017, 17.268], [0.0, 1.503, 19.185], [1.99, 2.906, 19.119], [2.017, 4.271, 17.095], [-0.001, 0.088, 21.17], [0.0, 1.51, 23.151], [1.995, 2.924, 23.132], [1.999, 4.323, 21.12], [-0.002, 0.089, 25.138], [-0.005, 1.494, 27.135], [1.996, 2.897, 27.141], [1.997, 4.323, 25.144], [-0.002, 0.104, 29.14], [0.031, 1.448, 31.182], [1.995, 2.899, 31.108], [1.998, 4.333, 29.122], [0.001, 5.673, 17.105], [-0.001, 7.183, 19.07], [2.007, 8.6, 19.151], [1.982, 9.925, 17.097], [0.001, 5.744, 21.078], [0.001, 7.144, 23.105], [1.999, 8.562, 23.154], [1.996, 9.982, 21.161], [0.0, 5.74, 25.121], [-0.006, 7.153, 27.126], [1.998, 8.564, 27.16], [1.997, 9.977, 25.154], [0.011, 5.745, 29.134], [0.016, 7.059, 31.196], [1.999, 8.528, 31.13], [1.997, 9.992, 29.159], [3.998, 0.061, 17.036], [3.997, 1.498, 19.061], [6.003, 2.909, 19.116], [5.976, 4.272, 17.086], [3.995, 0.092, 21.094], [3.994, 1.51, 23.106], [5.995, 2.923, 23.14], [5.991, 4.324, 21.123], [3.996, 0.092, 25.118], [3.999, 1.492, 27.138], [5.994, 2.914, 27.168], [5.992, 4.326, 25.155], [3.996, 0.105, 29.165], [3.963, 1.448, 31.229], [5.995, 2.842, 31.168], [5.993, 4.327, 29.184], [3.996, 5.642, 17.332], [3.995, 7.188, 19.197], [5.982, 8.599, 19.161], [6.009, 9.924, 17.118], [3.994, 5.74, 21.157], [3.994, 7.145, 23.151], [5.991, 8.557, 23.135], [5.994, 9.983, 21.159], [3.993, 5.737, 25.143], [4.0, 7.153, 27.128], [5.991, 8.575, 27.103], [5.993, 9.979, 25.114], [3.985, 5.742, 29.116], [3.98, 7.062, 31.157], [5.994, 8.425, 30.959], [5.994, 9.983, 29.093]]}, "run_times": ["r²SCAN+rVV10 relaxation of a strained layer in VASP, 2 runs (4 to 32 atoms): 121 to 1,325 s each on 16 vCPUs (AMD EPYC, Intel Xeon).", "r²SCAN and HSE06 levels of a strained layer in VASP, 2 runs (4 to 32 atoms): 413 to 615 s each on 16 vCPUs (AMD EPYC).", "r²SCAN levels of a strained layer, without and with spin–orbit coupling, in VASP, 2 runs (4 to 32 atoms): 45 to 315 s each on 16 vCPUs (AMD EPYC, Intel Xeon).", "r²SCAN relaxation of the superlattice in VASP (128 atoms): 1,688 s on 60 vCPUs (Intel Xeon)."]}